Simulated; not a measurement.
{"formula": "AlAsO4", "space_group": "I-4", "property": "lattice thermal conductivity", "of": {"temperature_K": 600}, "method": {"name": "the phonons' Boltzmann equation with three-phonon, four-phonon and isotope scattering, and wave-like tunnelling between branches, on forces from r²SCAN", "program": "The DFT code, and phono3py 4.13, with our own scripts for the force constants, the four-phonon rates and the isotopes' scattering", "known_error": "In our test of r²SCAN near 300 K on 44 crystals that are bonded in three dimensions, it lay typically 13% above single crystals' measured values and 50% above polycrystals', and one in ten was off by a factor of 2. Our first tests had four-phonon rates from the quartic constants alone. With this record's method, on r²SCAN's or r²SCAN+rVV10's forces from the DFT code, 68 crystals' conductivities near 300 K lay a median of 12% above their measured values, and missed them by a factor of 1.3 on average. Most of those have no molecular ion."}, "notes": ["The crystal is taken as perfectly ordered, and any mixing of its elements on one kind of site, as in a solid solution, would usually lower the conductivity, and greatly if their masses differ widely.", "The conductivity is a mean over directions, for the perfect lattice as it is at 0 K, whether or not that survives to this temperature.", "The force constants were fitted to the forces in 244 randomly displaced supercells, with Born charges found by perturbation theory with r²SCAN.", "The strongest bonds set the cubic forces' share, which says little of a loosely held atom.", "The carriers' medians are weighted by the heat that each mode carries, and that of the free path needn't be the product of the other two. These medians follow whichever modes still carry the heat, so more scattering can raise them.", "Branches are counted from the lowest at each wavevector.", "The phonons' mesh has 2,178 wavevectors, and a listed mode's share of the heat is that of all its equivalent wavevectors together. The modes nearest Γ also stand for the longer waves that the mesh misses, so their shares, and those of the lowest frequencies, depend on the mesh.", "Tunnelling between branches is in the conductivity, and is left out of the shares of the heat and of the medians.", "The grains' walls are taken to scatter every phonon. The values by axis within one grain have the bulk crystal's tunnelling.", "Wavevectors q are in the reciprocal axes of the conventional cell.", "The remaining notes are on the crystal's structure and ground state.", "A real form can lie above another if it is made at high pressure or temperature. DFT can also misrank two forms, as r²SCAN puts rutile above anatase, and hcp Co above bcc.", "The gap in r²SCAN is typically 20 to 30% too narrow, by our tests."], "caution": "The crystal's structure or ground state is in some doubt; see the notes after the results.", "values": {"conductivity_W_per_m_K": 6.6, "conductivity_by_axis_W_per_m_K": {"a": 7.6, "b": 7.6, "c": 4.7}, "isotopically_pure_conductivity_W_per_m_K": 6.6, "conductivity_in_100_nm_grains_W_per_m_K": 5.5, "conductivity_by_axis_within_one_100_nm_grain_W_per_m_K": {"a": 6.4, "b": 6.4, "c": 3.8}, "frequency_below_which_heat_is_carried_in_100_nm_grains_cm-1": {"50%": 81, "90%": 191}, "percent_of_heat_by_the_lowest_three_branches_in_100_nm_grains": 87, "lattice_thermal_diffusivity_mm2_per_s": 3.0, "isochoric_heat_capacity_MJ_per_m3_K": 2.22, "heat_carriers": {"median_free_path_nm": null, "median_speed_km_per_s": 3.6, "median_lifetime_ps": null, "percent_of_heat_capacity_that_carries_half_the_heat": null}, "frequency_below_which_heat_is_carried_cm-1": {"50%": 74, "90%": 173}, "percent_of_heat_by_frequency_cm-1": {"0 to 50": 26, "50 to 100": 43, "100 to 150": 19, "150 to 200": 4, "200 to 250": 2, "250 to 300": 2, "over 300": 4}, "percent_of_heat_by_branch": {"1": 24, "2": 37, "3": 28, "4": 2, "5": 2, "6": 2, "7 to 18": 5}, "modes_that_carry_the_most_heat": [{"branch": 3, "at": "q = (1/11, 0, 0)", "equivalent_wavevectors": 4, "frequency_cm-1": 28, "speed_km_per_s": 4.6, "lifetime_ps": null, "percent_of_heat": null}, {"branch": 2, "at": "q = (1/11, 0, 1/9)", "equivalent_wavevectors": 8, "frequency_cm-1": 21, "speed_km_per_s": 2.8, "lifetime_ps": null, "percent_of_heat": null}, {"branch": 3, "at": "q = (1/11, 0, 1/9)", "equivalent_wavevectors": 8, "frequency_cm-1": 35, "speed_km_per_s": 4.7, "lifetime_ps": null, "percent_of_heat": null}, {"branch": 2, "at": "q = (1/11, 0, 0)", "equivalent_wavevectors": 4, "frequency_cm-1": 16, "speed_km_per_s": 2.7, "lifetime_ps": null, "percent_of_heat": null}, {"branch": 3, "at": "q = (0, 0, 1/9)", "equivalent_wavevectors": 2, "frequency_cm-1": 21, "speed_km_per_s": 4.4, "lifetime_ps": null, "percent_of_heat": null}, {"branch": 2, "at": "q = (1/11, 1/11, 1/9)", "equivalent_wavevectors": 8, "frequency_cm-1": 32, "speed_km_per_s": 3.4, "lifetime_ps": null, "percent_of_heat": null}, {"branch": 2, "at": "q = (1/11, 1/11, 0)", "equivalent_wavevectors": 4, "frequency_cm-1": 29, "speed_km_per_s": 3.6, "lifetime_ps": null, "percent_of_heat": null}, {"branch": 3, "at": "q = (1/11, 1/11, 0)", "equivalent_wavevectors": 4, "frequency_cm-1": 30, "speed_km_per_s": 3.9, "lifetime_ps": null, "percent_of_heat": null}], "heat_capacity_weighted_anharmonic_linewidth_percent_of_frequency": 3.1, "cubic_forces_at_classical_thermal_displacements_percent_of_harmonic": 20, "four_phonon_percent_of_heat_carrying_phonons_scattering": 11, "tunnelling_percent_of_conductivity": 5}, "structure": {"cell": {"a": 5.088, "c": 7.556}, "sites": [["Al", "2a", 0, 0, 0], ["As", "2c", 0, 0.5, 0.25], ["O", "8g", 0.1268, 0.2587, 0.126]], "relaxed_in": "r²SCAN", "starting_structure": "a calculated one from the Materials Project"}, "ground_state": {"method": "r²SCAN", "program": "dft", "energy_above_hull_meV_per_atom": 13, "magnetic_order": "none"}, "notes_on_the_results": {"notes": ["The isotopes' scattering is by Tamura's formula, with each atom's density of modes from our own sum over 55,555 wavevectors, in place of phono3py's widths.", "The four-phonon rates are our own sum of the golden rule. Beside the quartic constants, their amplitude has the cubic ones in second order, which cancel much of the quartic term where stiff bonds swing.", "Resonances, which the three-phonon rates already count, are subtracted from the four-phonon ones, and a rate that then falls below zero is set to zero.", "In a piezoelectric crystal single modes' lifetimes are sensitive to the dynamical quadrupoles, which are left out. So the listed modes have no lifetimes or shares of the heat, and only the speed is given for the carriers.", "The conductivity would be 13% higher without four-phonon scattering, and 2% lower in the relaxation-time approximation.", "Our own correction for the longest sound waves, which phono3py's mesh samples poorly, gives 5% of the conductivity.", "Tunnelling isn't calculated again for the mean values without four-phonon scattering, with one isotope of each element and in grains, but is held at 0.35 W/(m K).", "By the fitted force constants, the lowest optical mode at Γ is 141 cm⁻¹, with 97% of its kinetic energy on O; and the lowest mode of the waves that double the cell, at the zone-boundary point q = (0, 0, 1), is 37 cm⁻¹, with 66% of its kinetic energy on O and 25% on As. Under 40 cm⁻¹ the fit can be off by tens of cm⁻¹, and can hide a weak instability.", "A separate calculation of its harmonic spectrum, by frozen waves, found no imaginary mode at its own wavevectors.", "The remaining notes are on the crystal's structure and ground state.", "The crystal lies 13 meV per atom above another structure of this formula, a measured one (COD 9008401) in space group P3_221."]}, "run_times": {"this_property": ["Drawing of randomly displaced supercells: 2 s on 4 vCPUs (AMD EPYC).", "r²SCAN single point, 248 runs: from 5 s (18 atoms, 12 k-points) to 20 s (30 atoms, 12 k-points) on 4 vCPUs (AMD EPYC), summing to 38 min.", "r²SCAN DFPT permittivity and Born charges with their ground state (6 atoms, 5×5×5 k-mesh, further k-points of its own for the field's response): 10 s on 4 vCPUs (AMD EPYC).", "phono3py and our own script, phonon Boltzmann transport with three-phonon scattering and randomly sampled four-phonon processes, after a fit of force constants to given forces (6 atoms, 2,178 three-phonon q-points): 13 min on 16 vCPUs (AMD EPYC).", "Together these used 6.0 vCPU-hours."]}}